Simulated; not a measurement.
{"series": "The ions of BMe₃₋ₙ(NMe2)ₙ, in the gas", "what_changes": "the number of Me ligands that NMe2 replaces, n", "about": "These values are gathered from the members' own records, and the series may have further members that aren't given here. A pair of members is compared in the methods that have both. The methods disagree on it if two put it in opposite orders, each by more than any stated margin, and it's otherwise too close to tell if one is within that margin. Signs are counted likewise. A percentage is null where the mean size is within the margin. Agreement between methods doesn't show that they're right.", "quantities": [{"quantity": "the vertical ionisation energy, in eV", "methods_and_checks": ["Single points in PySCF, in a triple-zeta basis with diffuse functions (quadruple zeta for CCSD(T)), on ωB97X-D3(BJ) structures, with a shared spin–orbit shift and, unless the value is vertical, zero-point energy. A member may never have been made. The check that follows covers only the members that are marked as within it. On 58 measured vertical ionisation energies of main-group molecules (all closed-shell, and mostly halides, hydrides and organics), ωB97M-V is off by a mean of 0.14 eV (1.3%), which passes the limit of 3% that was set beforehand, as do its trends."], "members": [{"member": "BMe3", "note": "It's within the check.", "ωB97M-V": 10.82, "PBE0-D3(BJ)": 10.58, "r²SCAN-D4": 10.39, "B2GP-PLYP-D3(BJ)": 10.84, "CCSD(T)": 11.01}, {"member": "BMe2(NMe2)", "note": "It's within the check.", "ωB97M-V": 8.98, "PBE0-D3(BJ)": 8.82, "r²SCAN-D4": 8.71, "B2GP-PLYP-D3(BJ)": 9.0, "CCSD(T)": 9.13}, {"member": "BMe(NMe2)2", "note": "It's within the check.", "ωB97M-V": 7.72, "PBE0-D3(BJ)": 7.43, "r²SCAN-D4": 7.24, "B2GP-PLYP-D3(BJ)": 7.64, "CCSD(T)": 7.75}], "agreement": {"margin": 0.05, "all methods": {"on_each_member's_sign": {"agree": 3, "disagree": 0}, "on_each_pair's_order": {"agree": 3, "disagree": 0}}, "PBE0-D3(BJ) against ωB97M-V": {"on_each_member's_sign": {"agree": 3, "disagree": 0}, "on_each_pair's_order": {"agree": 3, "disagree": 0}, "mean_difference": -0.23, "mean_absolute_difference_as_percent_of_the_mean_size": 2.5, "mean_absolute_difference_in_changes_between_members_as_percent_of_their_mean_size": 4.2}, "r²SCAN-D4 against ωB97M-V": {"on_each_member's_sign": {"agree": 3, "disagree": 0}, "on_each_pair's_order": {"agree": 3, "disagree": 0}, "mean_difference": -0.393, "mean_absolute_difference_as_percent_of_the_mean_size": 4.3, "mean_absolute_difference_in_changes_between_members_as_percent_of_their_mean_size": 6.8}, "B2GP-PLYP-D3(BJ) against ωB97M-V": {"on_each_member's_sign": {"agree": 3, "disagree": 0}, "on_each_pair's_order": {"agree": 3, "disagree": 0}, "mean_difference": -0.0133, "mean_absolute_difference_as_percent_of_the_mean_size": 0.4, "mean_absolute_difference_in_changes_between_members_as_percent_of_their_mean_size": 3.2}, "CCSD(T) against ωB97M-V": {"on_each_member's_sign": {"agree": 3, "disagree": 0}, "on_each_pair's_order": {"agree": 3, "disagree": 0}, "mean_difference": 0.123, "mean_absolute_difference_as_percent_of_the_mean_size": 1.3, "mean_absolute_difference_in_changes_between_members_as_percent_of_their_mean_size": 5.2}}}, {"quantity": "the adiabatic ionisation energy, in eV", "methods_and_checks": ["Single points in PySCF, in a triple-zeta basis with diffuse functions (quadruple zeta for CCSD(T)), on ωB97X-D3(BJ) structures, with a shared spin–orbit shift and, unless the value is vertical, zero-point energy. A member may never have been made. Each ion has the lowest form that any start reached. Other isomers weren't searched for, and may lie lower. The check that follows covers only the members that are marked as within it. On 34 measured adiabatic ionisation energies of main-group molecules (mostly small hydrides, halides and alkyls, and none of Ga, In, Sn or Zn), ωB97M-V is off by a mean of 0.16 eV (1.6%), which passes the limit of 3% that was set beforehand, as do its trends."], "members": [{"member": "BMe3", "note": "It's within the check.", "ωB97M-V": 9.79, "PBE0-D3(BJ)": 9.61, "r²SCAN-D4": 9.47, "B2GP-PLYP-D3(BJ)": 9.8, "CCSD(T)": 9.95}, {"member": "BMe2(NMe2)", "ωB97M-V": 8.38, "PBE0-D3(BJ)": 8.21, "r²SCAN-D4": 8.07, "B2GP-PLYP-D3(BJ)": 8.37, "CCSD(T)": 8.51}, {"member": "BMe(NMe2)2", "ωB97M-V": 7.53, "PBE0-D3(BJ)": 7.36, "r²SCAN-D4": 7.23, "B2GP-PLYP-D3(BJ)": 7.48, "CCSD(T)": 7.59}], "agreement": {"margin": 0.05, "all methods": {"on_each_member's_sign": {"agree": 3, "disagree": 0}, "on_each_pair's_order": {"agree": 3, "disagree": 0}}, "PBE0-D3(BJ) against ωB97M-V": {"on_each_member's_sign": {"agree": 3, "disagree": 0}, "on_each_pair's_order": {"agree": 3, "disagree": 0}, "mean_difference": -0.173, "mean_absolute_difference_as_percent_of_the_mean_size": 2.0, "mean_absolute_difference_in_changes_between_members_as_percent_of_their_mean_size": 0.4}, "r²SCAN-D4 against ωB97M-V": {"on_each_member's_sign": {"agree": 3, "disagree": 0}, "on_each_pair's_order": {"agree": 3, "disagree": 0}, "mean_difference": -0.31, "mean_absolute_difference_as_percent_of_the_mean_size": 3.6, "mean_absolute_difference_in_changes_between_members_as_percent_of_their_mean_size": 0.9}, "B2GP-PLYP-D3(BJ) against ωB97M-V": {"on_each_member's_sign": {"agree": 3, "disagree": 0}, "on_each_pair's_order": {"agree": 3, "disagree": 0}, "mean_difference": -0.0167, "mean_absolute_difference_as_percent_of_the_mean_size": 0.3, "mean_absolute_difference_in_changes_between_members_as_percent_of_their_mean_size": 2.7}, "CCSD(T) against ωB97M-V": {"on_each_member's_sign": {"agree": 3, "disagree": 0}, "on_each_pair's_order": {"agree": 3, "disagree": 0}, "mean_difference": 0.117, "mean_absolute_difference_as_percent_of_the_mean_size": 1.4, "mean_absolute_difference_in_changes_between_members_as_percent_of_their_mean_size": 4.4}}}, {"quantity": "the peak of the total cross section for ionisation by electrons, in Å²", "methods_and_checks": ["The binary-encounter-Bethe (BEB) model, on PySCF's Hartree–Fock orbitals with its threshold moved to DFT's ionisation energy, or on G₀W₀'s levels from ωB97X-D3(BJ). Both have core potentials beyond Ne. On 13 measured peak cross sections of main-group molecules (etchants, CO2 and halides of Si, Ga, Ge and Sn), BEB on Hartree–Fock's levels is off by a mean of 1.54 Å² (20.6%), and it misses the limits that were set beforehand (20% in values, 50% in their differences, and 85% of those with the right sign). On those 13, BEB on G₀W₀'s levels is off by 22.7%, and misses the limits too. On 7 more (alcohols, oxides of nitrogen and C2H2), which are too few to judge, the two are off by 12.5% and 20.6%, or 16.1% and 19.5% with a rough value for SiMe4."], "members": [{"member": "BMe3", "BEB on Hartree–Fock's levels": 11.1, "BEB on G₀W₀'s levels": 11.8}, {"member": "BMe2(NMe2)", "BEB on Hartree–Fock's levels": 15.4, "BEB on G₀W₀'s levels": 17.0}, {"member": "BMe(NMe2)2", "BEB on Hartree–Fock's levels": 20.2, "BEB on G₀W₀'s levels": 22.5}], "agreement": {"BEB on G₀W₀'s levels against BEB on Hartree–Fock's levels": {"on_each_member's_sign": {"agree": 3, "disagree": 0}, "on_each_pair's_order": {"agree": 3, "disagree": 0}, "mean_difference": 1.53, "mean_absolute_difference_as_percent_of_the_mean_size": 9.9, "mean_absolute_difference_in_changes_between_members_as_percent_of_their_mean_size": 17.6}}}, {"quantity": "the mean static electronic polarisability, in Å³", "methods_and_checks": ["ωB97M-V without its VV10 term, in PySCF, with all electrons in x2c-TZVPPall and diffuse functions. The polarisability is the electronic part alone, from the dipole in small static fields. The check that follows covers only the members that are marked as within it. On 16 measured polarisabilities (of hydrides, halides, three metallocenes and OsO4), ωB97M-V is off by a mean of 0.31 Å³ (3.6%), which passes the limit of 6% that was set beforehand, as do its trends."], "members": [{"member": "BMe3", "ωB97M-V": 8.11}, {"member": "BMe2(NMe2)", "ωB97M-V": 11.3}, {"member": "BMe(NMe2)2", "ωB97M-V": 14.5}]}]}